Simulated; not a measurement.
{"formula": "MgHg3Te4", "space_group": "P-43m", "property": "point defect", "of": {"defect": "Li on Mg's site"}, "method": {"name": "HSE06 supercell at one k-point, with the atoms held where r²SCAN+rVV10 left them after a search in PBEsol, and corrected for its size", "program": "VASP 6.6.1, with our DFT code for the band gap and the permittivities, and pydefect 0.10.1 for the correction", "known_error": "Only two deep acceptors' levels were checked, which were 0.06 and 0.13 eV deeper than measured."}, "notes": ["This Li has no valence electron left to give once the defect's charge is −1, so at +1 the further holes are on the host's atoms. Only the nearest neighbours are listed, so longer bonds may be left out.", "The remaining notes are on the crystal's structure and ground state.", "The ground state's two gaps alone don't show whether spin–orbit coupling has inverted the bands.", "With spin–orbit coupling a gap in r²SCAN+rVV10 is usually too narrow, unless the bands are inverted, so it needn't be nearer the real one than the gap without."], "caution": "Some of these results are doubtful; see the notes after them.", "structure": {"cell": {"a": 6.504}, "sites": [["Mg", "1a", 0, 0, 0], ["Hg", "3c", 0, 0.5, 0.5], ["Te", "4e", 0.2473, 0.2473, 0.2473]], "relaxed_in": "r²SCAN+rVV10", "starting_structure": "a calculated one, made by putting other elements into a structure from the Materials Project or the Crystallography Open Database and relaxing it with the learned potential PET-OMat"}, "values": {"host_band_gap_eV": 0.77, "stable_charges": [1, 0, -1], "transition_levels": [{"charges": "+1/0", "above_valence_band_eV": 0.0, "below_conduction_band_eV": 0.76}, {"charges": "0/-1", "above_valence_band_eV": 0.03, "below_conduction_band_eV": 0.74, "kind": "shallow acceptor"}]}, "ground_state": {"method": "r²SCAN+rVV10", "program": "our DFT code", "energy_above_hull_meV_per_atom": 13, "magnetic_order": "none"}, "notes_on_the_results": {"notes": ["Charges from +1 to −1 were calculated, in a supercell of 48 atoms whose images lie 11.3 Å apart. There, at one mean-value k-point, away from Γ, VASP relaxed ten defect structures with PBEsol, and then, with r²SCAN+rVV10, the best at each charge that the defect held. A relaxation stops, often at its first step in the second functional, once it is predicted to gain under 4 meV more in the first or 8 meV in the second, and that gain is counted. One that runs out of steps may have up to 50 meV left. The size correction (after Kumagai and Oba) uses a static permittivity of 16.8, from our DFT code's perturbation theory with r²SCAN. That functional gives this crystal a direct gap of only 0.40 eV, so the permittivity is a rough one, from a coarse k-mesh that avoids the points of high symmetry.", "VASP then ran HSE06 on three of the defect's structures and on the perfect cell, with the atoms held. Those are the states that were stable in r²SCAN or might become so, and the hybrid hasn't tested any other charge. The valence-band top is the perfect cell's highest level, moved by r²SCAN's step from its k-point to the true top, and the gap of 0.8 eV is HSE06's by our DFT code. These values leave out spin–orbit coupling, which narrows the ground state's gap by 0.24 eV.", "As the Fermi level rises through the gap, the defect's charge goes from +1 to 0, then −1. (+1/0) lies 0.00 eV above the valence-band top and 0.76 eV below the conduction-band bottom. (0/−1) is shallow: no deeper state of its hole was found, and a hydrogen-like model with a calculated band mass of 0.51 free-electron masses binds it by roughly 0.025 eV.", "Counting from the valence-band top, the study from r²SCAN+rVV10's energies, in the same gap, has (0/−1) shallow, about 0.025 eV from the valence-band top by a hydrogen-like model.", "At a charge of −1, it has 4 Te at 2.70 Å, where Mg had 4 Te at 2.79 Å. At a charge of +1, it has 4 Te at 2.59 to 2.75 Å, where Mg had 4 Te at 2.79 Å, and lies 0.5 Å off the site, and 2 Te atoms have moved 0.9 Å off their sites, and two Te have formed a bond of 2.84 Å.", "In HSE06 some of the charge is in a band at a charge of 0, so that state is left out.", "These further numbers aren't settled. A state at a charge of 0 isn't counted, since some of the charge is in a band. If it is counted, then by HSE06's own states, at +1, 0 and −1, (0/−1) lies 0.21 eV inside the valence band. The energy of so spread a hole depends on the cell. At its one k-point, the perfect crystal's highest filled level lies 0.43 eV below the valence-band top, and the hole gains up to 0.08 eV by exchange with itself.", "A shallow level's depth isn't the hybrid's own, since the model takes its mass and permittivity from the study in r²SCAN. The level (+1/0) lies so near the valence-band top that the charge +1 may not be stable.", "Another form of this crystal is 1 meV per atom lower, so this one may be unstable to a distortion that this supercell can't hold.", "The remaining notes are on the crystal's structure and ground state.", "In r²SCAN+rVV10, a gap as narrow as this crystal's is often half the real one, or less."]}, "run_times": {"this_property": ["Our DFT code, r²SCAN single point, 2 runs (8 atoms): 5 s (32 k-points) and 10 s (128 k-points) on 4 vCPUs (Intel Xeon 6975P-C).", "Our DFT code, r²SCAN single point with band energies, 3 runs (8 atoms, 5×5×5 k-mesh): from 7 s (bands at 4 k-points) to 26 s (bands at 36 k-points) on 4 vCPUs, summing to 45 s.", "Our DFT code, HSE06 single point with band energies (8 atoms, 54 k-points, bands at 1 k-point): 41 s on 16 vCPUs (AMD EPYC).", "Our DFT code, r²SCAN DFPT permittivity and Born charges with their ground state (8 atoms, 32 k-points): 5.0 min on 4 vCPUs (Intel Xeon 6975P-C).", "Our DFT code, r²SCAN DFPT Γ-point phonons with their ground state (8 atoms, 32 k-points): 13 min on 4 vCPUs (Intel Xeon 6975P-C).", "pydefect, finite-size charge corrections, 11 runs: 2 to 3 s each on 4 vCPUs (AMD EPYC), summing to 26 s.", "Its runs, timed or not, include those on the perfect crystal, and the semilocal search for the defect's structures."]}}